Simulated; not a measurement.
{"layers_of": "CH", "formula": "CH", "series": "Only the coverage changes.", "face": "ε-TaN(10-11)", "about": "Part of a network of reactions for the thermal atomic layer deposition of TaN on itself. The slab was cut from the crystal at rev-vdW-DF2's lattice (a = 5.210, c = 2.913 Å), and is 9.2 Å thick, with its lowest 58% of atoms held and N outermost. In rev-vdW-DF2 it had the lowest surface energy of 12 endings with the film's own formula, of 4 low-index faces that aren't polar, each in its smallest cell. In rev-vdW-DF2's tests of this slab with Cl, CO and an adatom, a finer k-mesh than the energies' moved an energy of adsorption by up to 0.02 eV (0.7%), a wider cell (where the site was the same) by 0.006 eV (0.3%), and more held layers by 0.03 eV (1.1%), where the percentages are of those energies' mean size. Vibrations are taken on a rigid slab, so by the reduced mass the stretch of a bond to one of its N, other than H's, can be a quarter or more too low. The film is taken to be this form of the crystal, though it may grow in another, or be amorphous.", "method": "Plane-wave PAW DFT in our DFT code. rev-vdW-DF2 made the structures and vibrations, from starts that learned potentials proposed, and r²SCAN+rVV10, optB88-vdW and RPBE are single points on those structures. optB88-vdW is close kin to rev-vdW-DF2, so their agreement shows little. RPBE has no dispersion, so it binds large fragments too weakly, to the slab and to each other. A star marks what is adsorbed. Energies are electronic, with no zero-point energy unless they say so. PET-MAD ran with D3 dispersion. The slab is Ta48N48, with its lowest 56 atoms held, in a cell of 1.12 nm² by 25 Å, with a dipole correction. Its k-mesh is 2×2 shifted for structures and 3×3 shifted for energies, which are extrapolated from a Gaussian smearing of 0.2 eV. Each energy had a search for lower electronic states. rev-vdW-DF2's also tested for a magnet, and the other methods have spin only where it found one. Each layer is the lowest that was found with every copy whole and touching the slab, and with no atom of the slab over about 1.8 Å from its site. It has to repeat with the cell, so an order that doesn't fit is missed. Copies may not come within bonding distance, of about 1.25 single bonds, except by metal, Si or B atoms, or as bare P. Nothing here tests a layer against breaking up, or against a compound of the film.", "known_errors": ["Against 9 binding energies of H, O and small molecules on Ru, Rh and Ir, derived from measurements, the mean absolute error was 0.33 eV (29% of the mean size) in rev-vdW-DF2, 0.49 (43%) in r²SCAN+rVV10, 0.33 (29%) in optB88-vdW and 0.29 (25%) in RPBE. In rev-vdW-DF2, all of them were too strong. RPBE's error is mostly that of NH₃ and two alkanes, which it binds too weakly or not at all. In rev-vdW-DF2, 7 differences between them of over 0.2 eV (0.61 on average) were 25% off, and 100% had the right sign. So rev-vdW-DF2 missed our pass mark (0.2 eV and 25%, with differences under 50% off and 85% right in sign). Trends between faces are barely tested. No measured case had a halogen, a precursor or a large ligand, or was on Mo or a compound.", "Against the 7 densest layers seen in vacuum on Ru and Rh, the mean absolute error was 0.10 of a layer (17% of the mean size) in rev-vdW-DF2, 0.14 (23%) in r²SCAN+rVV10, 0.10 (17%) in optB88-vdW and 0.08 (14%) in RPBE. Ours end where one more molecule binds by under 30 kT, partly at assumed temperatures, and Cl's and Br's were 56% and 31% too dense in rev-vdW-DF2, though slow sticking may limit the measured ones. Against 2 measured falls of binding with coverage on Ru, the mean absolute error was 0.18 eV (41% of the mean size) in rev-vdW-DF2, 0.15 (34%) in r²SCAN+rVV10, 0.18 (40%) in optB88-vdW and 0.07 (16%) in RPBE. So rev-vdW-DF2 met our pass mark (20% in the layers, and 0.2 eV and 50% in the falls). No measured case was of a large ligand, or on Mo or a compound.", "For 42 random fragments and faces, a search twice as long from another seed differed by 0.010 eV a copy on average over 216 counts (4% of their mean change with coverage), and 0.24 at worst, where no atom of the slab had moved by over 0.8 Å. Where one had, it was 0.037 eV a copy on average over 69 counts (11% of their mean change with coverage), and 0.23 at worst.", "In 54 random cases with no spin in the narrower cells, VASP's r²SCAN+rVV10 gave the changes in a copy's mean energy with coverage within 0.011 eV of this program's on average (2.4% of their mean size), and 0.05 eV at worst."], "search": "At each count the learned potential PET-MAD began 64 to 112 relaxations, of ordered and random arrangements and of changes to the lowest. Another learned potential also ranked the lowest, with short anneals. DFT relaxed up to 4 of each count, and a lower one may exist.", "reaction": "CH4(g) → CH* + 1.5 H2(g)", "how_to_read": "A further copy's energy is the mean for those added since the row before. Structures have z from the clean slab's highest atom. Distances between copies leave out H. Only the last listed copy vibrates, with everything else still, and it needn't be a typical one.", "clean_face_in_rev-vdW-DF2": {"sides_Å": [[10.74, 0.0], [0.0, 10.42]], "repeats_of_its_smallest_cell": 4, "work_function_eV": 4.28, "highest_atoms_Å": "N 3.90 6.23 -2.36; N 9.27 8.84 -2.36; N 3.90 1.02 -2.36; N 9.27 3.63 -2.36; N 3.04 3.61 -1.82; N 8.41 6.21 -1.82; N 3.04 8.82 -1.82; N 8.41 1.00 -1.82; Ta 4.98 2.63 -1.22; Ta 10.35 5.23 -1.22; Ta 4.98 7.84 -1.22; Ta 10.35 0.02 -1.22; Ta 1.49 2.60 -0.89; Ta 6.86 5.21 -0.89; Ta 1.49 7.81 -0.89; Ta 6.86 0.00 -0.89; N 1.63 5.80 -0.83; N 7.01 8.41 -0.83; N 1.64 0.59 -0.83; N 7.01 3.20 -0.83; Ta 3.73 5.24 -0.56; Ta 9.10 7.85 -0.56; Ta 3.73 0.03 -0.56; Ta 9.10 2.64 -0.56; N 10.74 3.59 0.00; N 5.37 6.20 0.00; N 10.74 8.80 0.00; N 5.37 0.99 0.00"}, "layers": [{"copies": 1, "per_nm²": 0.9, "each_further_copy_eV": {"rev-vdW-DF2": 0.24, "r²SCAN+rVV10": 0.22, "optB88-vdW": 0.18, "RPBE": 0.55, "range": "0.37 eV, 124% of their mean size (0.06 eV without RPBE)", "signs": "agree"}, "in_rev-vdW-DF2": {"copies_by_their_bonds": {"C to 3 Ta": 1}, "bonds_to_the_slab_Å": {"C–Ta": "2.17 to 2.29"}, "mean_bader_charge_e": -1.19, "work_function_eV": 4.27, "largest_move_of_a_slab_atom_Å": 0.18, "the_last_copy's_wavenumbers_cm-1": "331 369 562 728 751 2961", "structure_Å": "C 8.81 5.80 0.43; H 9.01 5.50 1.48"}}, {"copies": 4, "per_nm²": 3.6, "each_further_copy_eV": {"rev-vdW-DF2": 0.27, "r²SCAN+rVV10": 0.27, "optB88-vdW": 0.22, "RPBE": 0.61, "range": "0.39 eV, 114% of their mean size (0.05 eV without RPBE)", "signs": "agree"}, "mean_of_all_copies_eV": {"rev-vdW-DF2": 0.26, "r²SCAN+rVV10": 0.26, "optB88-vdW": 0.21, "RPBE": 0.6}, "in_rev-vdW-DF2": {"copies_by_their_bonds": {"C to 3 Ta": 4}, "bonds_to_the_slab_Å": {"C–Ta": "2.16 to 2.29"}, "to_the_nearest_other_copy_Å": "5.21", "mean_bader_charge_e": -1.18, "work_function_eV": 4.28, "largest_move_of_a_slab_atom_Å": 0.19, "the_last_copy's_wavenumbers_cm-1": "321 368 564 728 753 2963", "structure_Å": "C 8.79 0.54 0.42; H 8.98 0.22 1.46; C 3.42 3.15 0.43; H 3.61 2.83 1.46; C 3.42 8.36 0.42; H 3.61 8.04 1.46; C 8.79 5.75 0.43; H 8.98 5.43 1.46"}}, {"copies": 5, "per_nm²": 4.5, "each_further_copy_eV": {"rev-vdW-DF2": 2.25, "r²SCAN+rVV10": 2.39, "optB88-vdW": 2.28, "RPBE": 2.65, "range": "0.40 eV, 17% of their mean size (0.14 eV without RPBE)", "signs": "agree"}, "mean_of_all_copies_eV": {"rev-vdW-DF2": 0.66, "r²SCAN+rVV10": 0.69, "optB88-vdW": 0.63, "RPBE": 1.01}, "in_rev-vdW-DF2": {"copies_by_their_bonds": {"C to 3 Ta": 4, "C to 1 N and 2 Ta": 1}, "bonds_to_the_slab_Å": {"C–N": "1.39", "C–Ta": "2.14 to 2.33"}, "to_the_nearest_other_copy_Å": "3.03 to 5.20", "mean_bader_charge_e": -0.96, "work_function_eV": 4.3, "largest_move_of_a_slab_atom_Å": 0.25, "the_last_copy_is_bonded": "C to 3 Ta", "the_last_copy's_wavenumbers_cm-1": "331 374 560 737 769 2961", "structure_Å": "C 3.41 3.19 0.43; H 3.59 2.91 1.48; C 8.80 5.74 0.41; H 8.99 5.42 1.45; C 3.35 8.20 0.39; H 3.55 7.86 1.42; C 5.34 10.42 0.94; H 5.57 10.50 2.01; C 8.78 0.54 0.43; H 8.97 0.25 1.48"}}, {"copies": 6, "per_nm²": 5.4, "each_further_copy_eV": {"rev-vdW-DF2": 2.54, "r²SCAN+rVV10": 2.68, "optB88-vdW": 2.56, "RPBE": 3.07, "range": "0.53 eV, 20% of their mean size (0.14 eV without RPBE)", "signs": "agree"}, "mean_of_all_copies_eV": {"rev-vdW-DF2": 0.97, "r²SCAN+rVV10": 1.02, "optB88-vdW": 0.95, "RPBE": 1.35}, "in_rev-vdW-DF2": {"copies_by_their_bonds": {"C to 3 Ta": 4, "C to 1 N and 2 Ta": 2}, "bonds_to_the_slab_Å": {"C–N": "1.40 to 1.49", "C–Ta": "2.09 to 2.34"}, "to_the_nearest_other_copy_Å": "2.95 to 3.80", "mean_bader_charge_e": -0.85, "work_function_eV": 4.49, "largest_move_of_a_slab_atom_Å": 0.28, "the_last_copy_is_bonded": "C to 3 Ta", "the_last_copy's_wavenumbers_cm-1": "357 408 566 744 767 2947", "structure_Å": "C -0.03 7.79 0.92; H 0.22 7.85 1.99; C 8.71 5.56 0.39; H 8.90 5.22 1.42; C 3.61 3.26 0.44; H 3.87 2.86 1.43; C 3.41 8.27 0.39; H 3.57 8.00 1.45; C 1.98 0.81 0.54; H 1.27 0.51 1.32; C 8.78 0.60 0.42; H 8.95 0.32 1.47"}}, {"copies": 8, "per_nm²": 7.1, "each_further_copy_eV": {"rev-vdW-DF2": 2.45, "r²SCAN+rVV10": 2.66, "optB88-vdW": 2.49, "RPBE": 2.89, "range": "0.44 eV, 17% of their mean size (0.21 eV without RPBE)", "signs": "agree"}, "mean_of_all_copies_eV": {"rev-vdW-DF2": 1.34, "r²SCAN+rVV10": 1.43, "optB88-vdW": 1.33, "RPBE": 1.74}, "in_rev-vdW-DF2": {"copies_by_their_bonds": {"C to 3 Ta": 4, "C to 1 N and 2 Ta": 4}, "bonds_to_the_slab_Å": {"C–N": "1.36 to 1.44", "C–Ta": "2.10 to 2.49"}, "to_the_nearest_other_copy_Å": "2.96 to 3.11", "mean_bader_charge_e": -0.63, "work_function_eV": 4.39, "largest_move_of_a_slab_atom_Å": 0.33, "the_last_copy_is_bonded": "C to 1 N and 2 Ta", "the_last_copy's_wavenumbers_cm-1": "228 407 561 858 1001 3024", "structure_Å": "C 3.35 2.99 0.40; H 3.55 2.69 1.44; C 3.32 8.29 0.41; H 3.53 8.00 1.46; C 8.88 0.72 0.44; H 9.09 0.37 1.47; C 0.04 7.77 0.92; H 0.30 7.81 1.98; C 5.20 0.09 0.99; H 5.59 0.06 2.02; C 8.71 5.51 0.39; H 8.91 5.18 1.42; C 7.36 8.56 0.43; H 6.71 8.24 1.26; C 5.27 5.19 0.93; H 5.60 5.21 1.98"}}, {"copies": 10, "per_nm²": 8.9, "each_further_copy_eV": {"rev-vdW-DF2": 2.55, "r²SCAN+rVV10": 2.75, "optB88-vdW": 2.57, "RPBE": 3.03, "range": "0.48 eV, 18% of their mean size (0.20 eV without RPBE)", "signs": "agree"}, "mean_of_all_copies_eV": {"rev-vdW-DF2": 1.58, "r²SCAN+rVV10": 1.69, "optB88-vdW": 1.58, "RPBE": 2.0}, "in_rev-vdW-DF2": {"copies_by_their_bonds": {"C to 1 N and 2 Ta": 4, "C to 3 Ta": 4, "C to 1 N and 1 Ta": 2}, "bonds_to_the_slab_Å": {"C–N": "1.34 to 1.49", "C–Ta": "2.11 to 2.45"}, "to_the_nearest_other_copy_Å": "2.69 to 3.12", "mean_bader_charge_e": -0.47, "work_function_eV": 4.15, "largest_move_of_a_slab_atom_Å": 0.31, "the_last_copy_is_bonded": "C to 1 N and 1 Ta", "the_last_copy's_wavenumbers_cm-1": "245 475 633 917 1048 3014", "structure_Å": "C 0.08 7.77 0.89; H 0.26 7.82 1.97; C 3.38 8.16 0.38; H 3.58 7.89 1.43; C 4.75 5.57 1.24; H 5.30 5.18 2.11; C 5.28 0.08 0.99; H 5.67 0.08 2.01; C 8.74 5.50 0.37; H 8.91 5.20 1.41; C 7.37 8.55 0.48; H 6.72 8.26 1.31; C 8.92 0.69 0.45; H 9.11 0.33 1.47; C 3.64 3.26 0.46; H 3.84 2.90 1.48; C 2.04 0.81 0.53; H 1.37 0.53 1.35; C -0.59 3.00 1.25; H -0.08 2.66 2.16"}}, {"copies": 12, "per_nm²": 10.7, "each_further_copy_eV": {"rev-vdW-DF2": 2.6, "r²SCAN+rVV10": 2.78, "optB88-vdW": 2.67, "RPBE": 3.22, "range": "0.62 eV, 22% of their mean size (0.18 eV without RPBE)", "signs": "agree"}, "mean_of_all_copies_eV": {"rev-vdW-DF2": 1.75, "r²SCAN+rVV10": 1.88, "optB88-vdW": 1.76, "RPBE": 2.2}, "in_rev-vdW-DF2": {"copies_by_their_bonds": {"C to 1 N and 2 Ta": 8, "C to 3 Ta": 4}, "bonds_to_the_slab_Å": {"C–N": "1.36 to 1.45", "C–Ta": "2.12 to 2.47"}, "to_the_nearest_other_copy_Å": "2.82 to 2.87", "mean_bader_charge_e": -0.39, "work_function_eV": 3.98, "largest_move_of_a_slab_atom_Å": 0.27, "the_last_copy_is_bonded": "C to 1 N and 2 Ta", "the_last_copy's_wavenumbers_cm-1": "271 461 650 916 1032 3029", "structure_Å": "C 1.93 0.76 0.51; H 1.23 0.43 1.28; C 1.93 5.97 0.51; H 1.23 5.64 1.28; C 7.30 3.37 0.51; H 6.60 3.03 1.28; C -0.11 2.72 1.00; H 0.32 2.68 2.01; C 5.26 0.11 1.00; H 5.68 0.08 2.01; C 3.47 8.33 0.41; H 3.69 7.97 1.42; C 8.84 5.72 0.41; H 9.06 5.37 1.42; C -0.11 7.92 1.00; H 0.32 7.89 2.01; C 8.84 0.51 0.41; H 9.06 0.16 1.42; C 7.30 8.58 0.51; H 6.60 8.24 1.28; C 3.47 3.12 0.41; H 3.69 2.76 1.42; C 5.26 5.32 1.00; H 5.68 5.29 2.01"}}, {"copies": 13, "per_nm²": 11.6, "mean_of_all_copies_eV": {"rev-vdW-DF2": 1.88, "r²SCAN+rVV10": 2.0, "optB88-vdW": 1.89, "RPBE": 2.32}, "in_rev-vdW-DF2": {"copies_by_their_bonds": {"C to 1 N and 2 Ta": 7, "C to 3 Ta": 4, "C to 1 N and 1 Ta": 1, "C to 2 N and 2 Ta": 1}, "bonds_to_the_slab_Å": {"C–N": "1.28 to 1.51", "C–Ta": "2.06 to 2.58"}, "to_the_nearest_other_copy_Å": "2.58 to 3.02", "mean_bader_charge_e": -0.35, "work_function_eV": 3.9, "largest_move_of_a_slab_atom_Å": 1.26, "the_last_copy_is_bonded": "C to 1 N and 2 Ta", "the_last_copy's_wavenumbers_cm-1": "361 488 718 968 1215 2982", "structure_Å": "C 1.92 0.68 0.50; H 1.20 0.41 1.28; C 8.83 0.64 0.43; H 9.00 0.28 1.46; C 7.46 8.70 0.48; H 6.84 8.52 1.36; C -0.02 2.91 0.87; H 0.39 2.74 1.87; C 3.96 5.19 1.83; H 3.99 5.27 2.92; C 5.27 0.10 0.98; H 5.74 0.06 1.97; C 7.31 3.48 0.57; H 6.58 3.18 1.33; C 3.52 2.88 0.41; H 3.67 2.45 1.40; C 9.00 5.69 0.36; H 9.26 5.30 1.35; C 1.33 5.08 0.51; H 1.04 5.70 1.36; C 3.40 8.22 0.39; H 3.55 7.99 1.46; C 0.11 7.90 0.94; H 0.16 8.03 2.04; C 5.82 6.43 0.55; H 6.35 6.93 1.37"}}], "denser_layers": "With 14 copies PET-MAD's relaxations left no such layer: two copies came within bonding distance (64 starts). DFT didn't try that count. So the last row is where the search ended, and a real layer may saturate before or after it.", "whether_the_methods_agree_on_further_copies": {"margin_eV": 0.05, "on_each_member's_sign": {"agree": 7, "disagree": 0}, "on_each_pair's_order": {"agree": 17, "disagree": 0, "too_close_to_tell": 4}}, "doubts": ["Some of these results are doubtful; see the notes after them."], "notes_on_the_results": {"doubts": ["With 8, 10, 12, 13 in the cell, the vibrating copy is bonded to a light atom of the slab, which is held still. By the reduced mass that can put the bond's stretch a quarter or more too low.", "With 13 in the cell, atoms of the slab move by up to 1.3 Å, which the listed structures don't show. So those energies include a lifting of atoms or a rebuilding of the face, which wasn't searched for itself. They can lie several eV a cell above the lowest, so no further copy's energy is listed between such a row and the next."]}, "run_times": ["a search for a fragment's layers with the learned potential PET-MAD (128 atoms): 2,551 s on 16 vCPUs (AMD EPYC).", "anneals by molecular dynamics, and relaxations with a learned potential, and not DFT, 8 runs (98 to 122 atoms): 81 to 144 s each on one shared H100.", "relaxations with a learned potential, and not DFT, 8 runs (98 to 122 atoms): 1 to 2 s each on one shared H100.", "rev-vdW-DF2 relaxation of a slab in our DFT code, 28 runs (96 to 122 atoms): 72 to 736 s each on 16 vCPUs (AMD EPYC, Intel Xeon).", "rev-vdW-DF2 single point on a slab in our DFT code, with a search for lower electronic states, 9 runs (96 to 122 atoms): 51 to 1,468 s each on 16 vCPUs (AMD EPYC, Intel Xeon).", "r²SCAN+rVV10 single point on a slab in our DFT code, with a search for lower electronic states, 9 runs (96 to 122 atoms): 386 to 1,394 s each on 16 vCPUs (AMD EPYC, Intel Xeon).", "optB88-vdW single point on a slab in our DFT code, with a search for lower electronic states, 9 runs (96 to 122 atoms): 78 to 290 s each on 16 vCPUs (AMD EPYC, Intel Xeon).", "RPBE single point on a slab in our DFT code, with a search for lower electronic states, 9 runs (96 to 122 atoms): 75 to 226 s each on 16 vCPUs (AMD EPYC, Intel Xeon).", "rev-vdW-DF2 force constants of an adsorbate by finite differences in our DFT code, 8 runs (98 to 122 atoms): 268 to 1,244 s each on 16 vCPUs (AMD EPYC, Intel Xeon).", "a run of our DFT code that needed more memory (104 atoms): 561 s on 16 vCPUs (AMD EPYC).", "rev-vdW-DF2 single point on a slab in our DFT code, with a search for lower electronic states (104 atoms): 774 s on 32 vCPUs (Intel Xeon)."]}